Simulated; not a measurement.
{"property": "capture of carriers at a defect's level", "host": "β-Si₃N₄", "formula": "Si3N4", "space_group": "P6_3/m", "defect": "Cd on a site of Si", "symbol": "Cd_Si", "level": "(+1/0)", "series": ["Capture at the levels of Cd_Si in β-Si₃N₄", "Capture at the (+1/0) level of Cd_Si in β-Si₃N₄, alone and with a neighbouring defect", "Capture at the (+1/0) level of defects on a site of Si in β-Si₃N₄", "Capture at the (+1/0) level of Cd on a cation's site, in several hosts"], "method": "Every value is calculated by DFT, and not measured, in our plane-wave PAW DFT code. Each is under its method's name: the screened hybrid HSE06; DD-r²SCAN, which is r²SCAN with a share of 1/ε∞ = 0.248 of unscreened exact exchange; the middle-range hybrid HISS; or plain r²SCAN, whose gap is too narrow. The cell has 168 sites, on r²SCAN's lattice, with one mean-value k-point and smooth cutoffs centred on 480 eV (HSE06 and HISS) and 510 eV (DD-r²SCAN and r²SCAN). Each charge's start came from a search of many sites, shapes and spins in r²SCAN and HSE06. HSE06 relaxed those starts. To find two states that a downhill path joins, one charge's structure is then given the other charge and relaxed. Each method relaxed both states at those spins, and followed each along the line through the minima, with closed shells kept unpolarised. Lower electronic states were searched for at both minima's structures, and not at the other points. The points take a looser SCF tolerance than the default, which moved a test's energy by under 0.2 meV. Where the carrier leaves its orbital on the defect, the difference of the two curves is extended as a straight line. Levels have Kumagai and Oba's correction (Phys. Rev. B 89, 195205), and count from that method's own band edges. The ions beyond the cell are added, as a second vibration that a point charge displaces, to the relaxation energies, Huang–Rhys factors, light, barriers and cross-sections. Cross-sections follow Alkauskas, Yan and Van de Walle (Phys. Rev. B 90, 075202), on each method's anharmonic curves. All take HSE06's electron–phonon coupling with the bands within 26 meV of the edge, uncorrected for the cell's charge, and a point charge's Sommerfeld factor at HSE06's harmonic mean mass. That analysis is by our own code. There is no spin–orbit coupling, dispersion term, vibrational entropy or narrowing of the gap by vibrations.", "lab_check": {"result": "This kind missed most of the marks that were set before it was compared with measurements. Only its levels passed. The figures are HSE06's, mostly for Si, Ge and GaN, and no gate oxide or silicon nitride was checked.", "levels": "Passed in HSE06 and DD-r²SCAN, and missed in the other two. 55 of 57 were found, and missed by 0.13 eV on average (10% of the gap), and by up to 0.67. DD-r²SCAN's missed by 0.13, HISS's by 0.18 and r²SCAN's by 0.28. Differences within a host missed by 0.14 eV, which is 90% of their mean size, though those over 0.2 eV had the right sign in 93% of pairs. The only three in oxides (Ga₂O₃ and ZnO) were all about 0.4 eV too shallow (34 to 71% of their depth). HSE06's gaps of GaN and AlN are 8% too narrow, and the other hybrids' 5 to 16% too wide. Oxides' gaps may be further off.", "relaxation_energies": "Missed. 20 were too large by 0.17 eV on average (53% of the measured mean), as an offset and not a factor, and the other hybrids' were larger still. In GaN about 0.07 eV of that comes from how the measured ones are defined. Changes within a host were good to 28%, and those over 0.1 eV had the right sign in 96% of pairs. Ten phonon energies were 37% too low, largely as they leave out the ions beyond the cell.", "light": "Missed. All 16 energies were too low, by 0.45 eV on average (17%; DD-r²SCAN's missed by 12% and HISS's by 11%) and by up to 1.3 in ZnO, though changes over 0.2 eV within a host all had the right sign. Ten widths in GaN were within 11% on average, but their order was unreliable.", "cross_sections": "Missed badly. 30 of 44 got a value. The 16 that release under three times their relaxation energy were off by a median factor of 10, and by up to 10⁵. The other 14 were off by a median factor of about 6,000, and by up to 10¹⁰ or more, nearly all too low, as were all 7 at attractive centres.", "barriers": "Missed. The cross-sections' own had a value for only 11, which missed by 0.02 eV on average, or as much as their size. Of the 16 classical barriers on the curves, 8 were under 0.1 eV, and the rest were 0.12 to 2.3 eV. So a high barrier or a small cross-section here doesn't show that the real capture is slow."}, "known_error": "A random sample, of 69 levels of 25 defects, was repeated in HSE06 in a cell about twice as large, at one k-point. In gaps over 2 eV the levels moved by 0.3% of the gap on average, the relaxation energies by 1.5% of their mean and the barriers by 5% of theirs. In narrower gaps those were 1.3%, 7% and 27%, the last mostly in a few cases. Cross-sections typically moved under twofold, but at worst by over 10⁵ (in Ge). By the later, fuller set of those repeats, about one in nine distances between the minima, and one in seven Huang–Rhys factors, moved by 10% or more. Searching 26 crossings in all coordinates changed their barriers by about 20% of their mean, and lowered 5 by over 0.1 eV. In a small cell, VASP's HSE06 repeated 172 sums of the two relaxation energies to 0.3% of their mean in the wider gaps, and to 0.5% in the narrower. In one more it ended in another electronic state, and was 55% higher. A barrier that rests on an extended curve is rough. Searching 47 defects again, with three times the random moves, found a state that was over 0.1 eV lower at 5 of their 154 stable charges (3%), all in oxides.", "definitions": "Q is the mass-weighted distance along the straight line from the higher charge's minimum (x = 0) to the lower's (x = 1). A charge's relaxation energy is its energy at the other's structure above its own minimum. Its phonon energy is from the cell's curvature along Q about that minimum, and its Huang–Rhys factor counts the phonons in its relaxation. A barrier on the curves is the least classical energy at which the two states meet, with the carrier at its band's edge. Tunnelling or a crossing off the line can make a real activation energy far lower, and a repulsive centre's field adds to it. Marcus's is (released − λ)²/4λ, for the mean relaxation energy λ, where the two are within twofold. A capture is inverted if it releases more than the final charge's relaxation energy. Light's energies are vertical ones, between the level and that band's edge. They're given where they lie in the gap and both charges keep the carrier on the defect, and don't show that it glows. A width is at half height, for a Gaussian. It takes one vibration along the line for all those in the cell, and so is narrower than they would give wherever soft and stiff ones both take part. A cross-section is for direct capture by many phonons alone, into one final structure, and is the coefficient over √(3kT/m), with the density-of-states mass. It leaves out capture through excited or hydrogen-like states, other vibrations, Auger capture and light, so a real one can be far larger. The carrier is taken to be in its band, though many oxides trap holes by themselves. A host's atom between the sites, with an empty site beside it, has sometimes just swung aside by about 1 Å, with its bonds whole. A small v is a vacancy.", "notes_with_values_in_HSE06_unless_they_name_another_method": ["Some of these results are doubtful; see the notes after them."], "band_gap_eV": {"HSE06": 5.77, "DD-r²SCAN": 6.95, "HISS": 6.62, "r²SCAN": 4.99}, "level_above_valence_band_eV": {"HSE06": 0.19, "DD-r²SCAN": 0.4, "HISS": 0.46, "r²SCAN": -0.66}, "distance_between_the_minima_u½Å": {"HSE06": 4.44, "DD-r²SCAN": 4.42, "HISS": 4.46, "r²SCAN": 4.28}, "longest_move_of_an_atom_Å": {"HSE06": 0.79, "DD-r²SCAN": 0.78, "HISS": 0.79, "r²SCAN": 0.77}, "part_of_each_relaxation_energy_from_ions_beyond_the_cell_eV": 0.21, "states": [{"charge": 1, "net_spin_μB": 1, "structure_in_HSE06": "One Cd lies on a 4-fold site of Si, with 4 N at 2.01 to 2.18 Å. Of the host's other atoms, these have drawn together: N–N from 2.91 to 1.56 Å.", "relaxation_is_a_rough_one_from_an_extended_curve_in": "DD-r²SCAN and r²SCAN", "relaxation_energy_eV": {"HSE06": 0.61, "DD-r²SCAN": 1.45, "HISS": 0.83}, "phonon_energy_meV": {"HSE06": 82, "DD-r²SCAN": 79, "HISS": 88, "r²SCAN": 72}, "Huang_Rhys_factor": {"HSE06": 6.4, "DD-r²SCAN": 17.0, "HISS": 8.7, "r²SCAN": 76.0}}, {"charge": 0, "net_spin_μB": 2, "structure_in_HSE06": "One Cd lies on a 4-fold site of Si, with 4 N at 2.03 to 2.13 Å.", "relaxation_energy_eV": {"HSE06": 3.91, "DD-r²SCAN": 4.23, "HISS": 4.45, "r²SCAN": 3.77}, "phonon_energy_meV": {"HSE06": 33, "DD-r²SCAN": 37, "HISS": 38, "r²SCAN": 33}, "Huang_Rhys_factor": {"HSE06": 110.0, "DD-r²SCAN": 110.0, "HISS": 110.0, "r²SCAN": 110.0}}], "electron_capture": {"reaction": "Cd_Si(+1) + e⁻ → Cd_Si(0)", "centre": "attractive", "energy_released_eV": {"HSE06": 5.58, "DD-r²SCAN": 6.55, "HISS": 6.16, "r²SCAN": 5.65}, "barrier_on_the_curves_eV": {"DD-r²SCAN": "not found, as the level stops moving", "HISS": "not found, as the level stops moving"}, "Marcus's_barrier_eV": {"r²SCAN": 0.05}, "emitted_light_eV": {"HSE06": 1.67, "DD-r²SCAN": 2.33, "HISS": 1.71, "r²SCAN": 1.87}, "its_width_at_0_K_eV": {"HSE06": 0.8, "DD-r²SCAN": 0.9, "HISS": 0.83, "r²SCAN": 0.9}, "doubts_on_the_cross_section": "In HSE06 and r²SCAN the curves cross close to the minimum at which the coupling was taken, where a coupling that is linear in the move vanishes, so the cross-section may be off tenfold or more, mostly by being too small. An attractive centre often captures much faster through its hydrogen-like states.", "direct_multiphonon_cross_section_at_300_K_cm²": {"HSE06": 7e-20, "r²SCAN": 3.5e-20}, "in_HSE06": {"coupling_eV_per_u½Å": 0.036, "coupling_taken_at": "Cd_Si(+1)", "Sommerfeld_factor_at_300_K": 14.0, "coefficient_at_300_K_cm³_per_s": 9.6e-13, "cross_section_cm²": {"150 K": 1.1e-19, "450 K": 7.6e-20}, "its_activation_energy_near_300_K_eV": 0.0}}, "hole_capture": {"reaction": "Cd_Si(0) + h⁺ → Cd_Si(+1)", "centre": "neutral", "energy_released_eV": {"HSE06": 0.19, "DD-r²SCAN": 0.4, "HISS": 0.46, "r²SCAN": -0.66}, "barrier_rests_on_an_extended_curve_in": "DD-r²SCAN, HISS and r²SCAN", "Marcus's_barrier_eV": {"r²SCAN": 1.53}, "absorbed_light_that_frees_the_carrier_eV": {"HSE06": 4.1, "DD-r²SCAN": 4.62, "HISS": 4.92, "r²SCAN": 3.12}, "direct_multiphonon_cross_section_at_300_K_cm²": {"HSE06": 4.1e-18, "DD-r²SCAN": 3.8e-21, "HISS": 3.3e-24, "r²SCAN": "under 1e-24"}, "its_range_among_the_hybrids_in_decades": 6.1, "in_HSE06": {"coupling_eV_per_u½Å": 0.031, "coupling_taken_at": "Cd_Si(+1)", "Sommerfeld_factor_at_300_K": 1.0, "coefficient_at_300_K_cm³_per_s": 4.8e-11, "cross_section_cm²": {"150 K": 3.7e-20, "450 K": 1.8e-17}, "its_activation_energy_near_300_K_eV": 0.12}}, "agreement_between_methods": {"the_level_lies": {"in the gap's lower half": "HSE06, DD-r²SCAN and HISS", "outside the gap": "r²SCAN"}, "the_lower_barrier_on_the_curves_is": {"the hole's": "HSE06 and r²SCAN"}, "the_electron's_capture_is": {"inverted": "HSE06, DD-r²SCAN, HISS and r²SCAN"}, "the_hole's_capture_is": {"not inverted": "HSE06, DD-r²SCAN, HISS and r²SCAN"}, "range_of_λ_among_the_hybrids_as_percent_of_its_mean": 22}, "atoms_in_HSE06": {"orbital_that_takes_the_carrier": "By Löwdin's projections at x = 0.43 and one k-point, which can make like atoms differ, it has 43% on N4 (mostly p) and 33% on N5 (mostly p), and 5% on the half of the atoms that is furthest from the defect.", "bonds_and_near_distances_that_change_most_Å_from_+1_to_0": ["N5–N4 1.562 → 2.866", "Si1–N5 2.027 → 1.767", "Si4–N5 1.899 → 1.740", "N5–Si5 1.884 → 1.738", "Si2–N4 1.856 → 1.730", "Si3–N4 1.836 → 1.727"], "columns": "atom | place at x = 0, in Å from the defect's middle | move to x = 1, in Å | moments at x = 0 and 1, in μB | Bader charges likewise", "nearest_atoms": ["Cd1 | 0.00 0.00 0.00 | 0.07 0.03 0.09 | 0.04 0.07 | 1.12 1.13", "N1 | 1.01 -0.40 -1.69 | -0.01 0.01 0.02 | 0.03 0.04 | -2.17 -2.19", "N2 | 1.03 -0.34 1.75 | -0.03 -0.05 0.10 | 0.03 0.04 | -2.21 -2.19", "N3 | -0.34 2.11 0.09 | 0.02 0.01 0.01 | 0.58 0.57 | -1.74 -1.75", "N4 | -1.89 -0.66 0.88 | -0.03 -0.01 -0.79 | 0.00 0.63 | -1.48 -1.68", "Si1 | 0.10 0.18 2.97 | -0.07 -0.05 0.10 | 0.00 0.01 | 3.14 3.20", "N5 | -1.69 -0.59 2.43 | 0.10 0.04 0.50 | 0.00 0.06 | -1.61 -2.35", "Si2 | -1.86 -2.39 0.21 | -0.01 -0.01 -0.13 | 0.00 0.04 | 3.16 3.19", "Si3 | -3.13 0.51 0.21 | -0.03 0.00 -0.12 | 0.00 0.04 | 3.17 3.20", "N6 | -1.57 -0.54 -2.73 | -0.02 -0.01 -0.03 | 0.00 0.06 | -2.39 -2.35", "Si4 | -1.83 -2.41 2.96 | 0.03 0.13 0.02 | 0.00 0.01 | 3.16 3.19", "N7 | -2.63 -3.01 1.59 | -0.01 0.18 -0.03 | 0.00 0.02 | -2.40 -2.38", "Si5 | -3.10 0.53 2.96 | 0.12 -0.05 0.03 | 0.00 0.01 | 3.16 3.19"]}, "curves_in_HSE06": {"columns": "x | Q in u½Å | the cell's energy in eV above its own minimum, of Cd_Si(+1) | of Cd_Si(0). Brackets mark a point that the curve leaves out, as one charge's electrons are changing their state there or before it, and a dash one that wasn't obtained.", "points": ["-0.30 | -1.34 | 2.680 | (6.893)", "-0.24 | -1.08 | 1.458 | (6.003)", "-0.18 | -0.78 | 0.622 | 5.170", "-0.14 | -0.61 | 0.341 | 4.802", "0.00 | 0.00 | 0.000 | 3.706", "0.14 | 0.63 | 0.183 | 2.497", "0.29 | 1.27 | 0.521 | 1.503", "0.43 | 1.90 | 0.820 | 0.845", "0.57 | 2.54 | 0.814 | 0.439", "0.71 | 3.17 | 0.584 | 0.192", "0.86 | 3.80 | 0.448 | 0.050", "1.00 | 4.44 | 0.400 | 0.000", "1.24 | 5.51 | 0.568 | 0.168", "1.45 | 6.44 | 1.019 | 0.620", "1.67 | 7.39 | 1.813 | 1.418", "1.88 | 8.35 | (3.006) | 2.621"]}, "host_crystal": {"primitive_cell_Å": ["0.0000 0.0000 -2.9061", "3.8027 -6.5865 0.0000", "-7.6055 0.0000 0.0000"], "supercell_matrix": [[0, 2, 1], [0, 1, -1], [-4, -1, 0]], "nearest_image_Å": 13.2, "means_over_directions_in_r²SCAN": {"optical_permittivity": 4.02, "static_permittivity": 7.75, "mean_longitudinal_optical_phonon_meV": 130}, "masses_of_one_band_and_valley_in_HSE06": {"electron": {"density_of_states": 0.71, "harmonic_mean": 0.47}, "hole": {"density_of_states": 1.0, "harmonic_mean": 0.96}}}, "notes_on_the_results": {"notes_with_values_in_HSE06_unless_they_name_another_method": ["In the search for starts Cd_Si(0) had another spin within 0.1 eV, so its spin is undecided.", "At the other charge's structure Cd_Si(0) has a lower electronic state than the one whose values are given: by 3.06 eV in HSE06 (net spin 0 μB), 2.90 eV in DD-r²SCAN (net spin 0 μB), 3.27 eV in HISS (net spin 0 μB) and 2.80 eV in r²SCAN (net spin 0 μB).", "In HSE06 a curve has a hump between the minima, so the straight line is a poor path, and its barriers, phonon energies and cross-sections may be far off.", "In DD-r²SCAN and HISS the level stops moving along the line before it reaches the conduction band. An excited state, which an extended curve may follow, or other motions could still take it there, so this doesn't show that electrons are captured slowly.", "In DD-r²SCAN and HISS the carrier moves to other atoms on the way to the conduction band, and the curves follow it. Its first orbital might still reach the band.", "In DD-r²SCAN, HISS and r²SCAN an atom moves by over 0.6 Å, so one straight vibration describes the change only roughly.", "In HISS the carrier changes its orbital on the defect between the minima. The curves keep to one orbital, so barriers beyond that change are less sure.", "In r²SCAN the level lies outside the gap, so one of the two charges would give up its carrier to a band.", "In r²SCAN the curves leave out one or more points at or between the minima, from where the energy or slope breaks from their trend, so barriers beyond that are less sure."]}, "run_times": ["HSE06 relaxation and search for lower electronic states in our DFT code, 3 runs (168 atoms): 22 to 31 s each on one H200.", "HSE06 in our DFT code: both charges' relaxations, the points of both curves, and the searches for lower electronic states (168 atoms): 199 s on one H200.", "HSE06 relaxation of the perfect supercell, and band edges in the primitive cell, in our DFT code (168 atoms): 27 s on one H200.", "HSE06 electron–phonon couplings with the band edges in our DFT code (168 atoms): 68 s on one H200.", "DD-r²SCAN in our DFT code: both charges' relaxations, the points of both curves, and the searches for lower electronic states (168 atoms): 343 s on one H200.", "DD-r²SCAN relaxation of the perfect supercell, and band edges in the primitive cell, in our DFT code (168 atoms): 17 s on one H200.", "HISS in our DFT code: both charges' relaxations, the points of both curves, and the searches for lower electronic states (168 atoms): 337 s on one H200.", "HISS relaxation of the perfect supercell, and band edges in the primitive cell, in our DFT code (168 atoms): 37 s on one H200.", "r²SCAN in our DFT code: both charges' relaxations, the points of both curves, and the searches for lower electronic states (168 atoms): 689 s on 32 vCPUs (Intel Xeon).", "r²SCAN relaxation of the perfect supercell, and band edges in the primitive cell, in our DFT code (168 atoms): 12 s on 32 vCPUs (AMD EPYC)."]}